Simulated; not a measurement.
{"material": "amorphous Ti₆₈Zn₁₈Ta₈Al₆ oxide", "family": "optical oxide films and glasses", "design": {"base": "Ti", "second": "Ta", "second_percent": 8, "third": "Al", "third_percent": 6, "fourth": "Zn", "fourth_percent": 18}, "nominal_atomic_percent": {"Al": 2.12, "O": 64.66, "Ta": 2.83, "Ti": 24.03, "Zn": 6.36}, "method": "One cell of this glass, which learned potentials quenched from the melt and DFT then relaxed. One cell's values scatter about the glass's. Springs kept the hot anions from pairing. So fast a quench leaves more disorder than a real glass has, and the composition may really crystallise or unmix. VASP then calculated the cells in r²SCAN+rVV10 at one k-point, without spin. A cell counts as relaxed if no force is over 0.15 eV/Å. A learned potential proposes how the ions follow a strain or a field, and directions in which it slides are pinned. That can leave one cell's modulus a fifth too high. The moduli are Voigt's averages, an upper bound. Neighbours are counted within 1.32 times the cation's usual distance to its three nearest anions, and their means are over the cations. The mean bond length averages each kind of bond's median. The formation energy is from the elements' crystals and molecules, whose runs had their own cutoff and k-meshes, with no correction. The electrons' responses are plain r²SCAN's. The spectrum is of independent electrons on a finer mesh, with the empty bands raised by HSE06's shift. Tauc's line is fitted where α is 30,000 to 200,000 per cm, and no gap is given where it ends well below the cells' lowest transitions. The index is at 633 nm, from ε∞ in a finite field, with that spectrum's dispersion.", "check_against_measurements": {"summary": "Against measurements on dense films and bulk glasses of oxides and oxynitrides, this method's mean error, and its root-mean-square error in a change, were: density 1% low and 5% (45 cases); Young's modulus 18% low and 21% (29 cases); index 1% high and 3% (34 cases); dielectric constant κ 3% low and 37% (76 cases); Tauc gap 13% low and 23% (31 cases, and 1 with no value). Over amorphous materials of all sorts, they were 1% high and 2% for 50 bond lengths, and 1% high and 13% for 53 coordination numbers. No formation energy or thermal conductivity was compared.", "properties": {"density": {"bar": "met", "least_change_taken_as_resolved": "12%"}, "Young's modulus": {"bar": "missed, with an error in a change of 21% (23% among films), against a bar of 11% and 64% for predicting no change", "least_change_taken_as_resolved": "26%"}, "refractive index": {"bar": "missed, with an error in a change of 4.1% among films, against a bar of 3.5% and 19% for predicting no change", "least_change_taken_as_resolved": "7%"}, "dielectric constant κ": {"bar": "missed, with an error in a change of 37% (45% among films), against a bar of 15% and 90% for predicting no change", "least_change_taken_as_resolved": "57%"}, "Tauc gap": {"bar": "missed, with an error in a change of 23%, against a bar of 9% and 39% for predicting no change", "least_change_taken_as_resolved": "26%"}, "mean bond length": {"bar": "missed, with an error in a change of 2.7% among films, against a bar of 2% and 22% for predicting no change", "least_change_taken_as_resolved": "4%"}, "mean coordination number": {"bar": "missed, with an error in a change of 13% (15% among films), against a bar of 10% and 69% for predicting no change", "least_change_taken_as_resolved": "17%"}}}, "atoms_in_the_cell": {"Al": 1, "O": 64, "Ta": 3, "Ti": 24, "Zn": 7}, "density_g_per_cm3": 4.714, "youngs_modulus_gpa": 118.132, "mean_coordination": 5.429, "mean_bond_length_angstrom": 1.953, "formation_energy_ev_per_atom": -3.028, "static_dielectric_constant": 26.859, "refractive_index": 2.331, "tauc_gap_ev": 4.089, "bulk_modulus_gpa": 115.109, "shear_modulus_gpa": 44.446, "electronic_dielectric_constant": 5.135, "hse06_gap_between_levels_at_gamma_ev": 4.179, "failures": [], "structure_from_the_learned_potential": {"cubic_cell_side_angstrom": 10.42, "positions_angstrom": {"Al": [[9.293, 0.973, 1.585]], "O": [[8.362, 5.255, 6.074], [2.979, 2.871, 9.945], [0.587, 5.93, 4.288], [8.591, 3.202, 8.072], [8.309, 6.398, 9.242], [5.527, 5.531, 5.366], [8.326, 7.621, 1.734], [7.077, 1.756, 10.327], [6.853, 2.811, 5.993], [2.789, 6.689, 2.411], [10.393, 9.654, 7.917], [6.06, 8.488, 2.829], [9.858, 10.269, 5.367], [5.484, 10.088, 0.588], [5.404, 0.687, 3.339], [7.889, 8.414, 7.13], [1.175, 3.62, 1.7], [5.345, 5.68, 2.579], [6.544, 3.282, 3.245], [2.883, 5.629, 5.507], [0.869, 1.784, 8.821], [1.264, 9.546, 0.985], [2.6, 10.341, 9.467], [9.556, 4.31, 10.009], [1.104, 4.98, 8.801], [1.572, 2.646, 4.812], [1.94, 0.054, 4.461], [3.787, 4.959, 0.424], [8.929, 7.834, 4.93], [2.365, 0.643, 6.954], [4.377, 3.139, 5.329], [3.674, 5.903, 8.005], [3.244, 7.7, 0.183], [9.149, 2.36, 4.779], [1.273, 8.284, 5.663], [5.553, 3.996, 8.616], [4.624, 10.242, 5.818], [7.571, 9.219, 9.897], [0.687, 7.999, 9.711], [6.028, 7.155, 0.602], [8.863, 5.235, 2.373], [7.131, 0.605, 7.659], [5.603, 9.086, 8.402], [6.073, 6.615, 7.554], [8.103, 10.262, 2.237], [2.711, 1.367, 1.885], [9.745, 0.486, 0.008], [3.394, 8.302, 7.252], [7.328, 6.342, 3.831], [8.774, 2.654, 1.687], [10.246, 6.932, 7.444], [0.163, 0.881, 2.812], [0.183, 3.757, 6.679], [4.762, 1.284, 8.523], [3.599, 9.524, 2.641], [3.625, 7.991, 4.75], [5.85, 8.056, 5.577], [0.412, 6.168, 0.877], [6.954, 4.565, 0.68], [4.939, 2.423, 1.307], [0.974, 8.26, 2.968], [3.004, 3.289, 7.499], [3.572, 3.982, 3.1], [7.022, 10.227, 4.955]], "Ta": [[10.293, 6.322, 9.316], [4.334, 6.771, 6.409], [2.995, 3.255, 1.448]], "Ti": [[7.077, 7.737, 8.619], [2.786, 9.644, 6.008], [6.809, 2.916, 1.308], [6.359, 0.404, 9.308], [1.832, 10.182, 2.659], [4.519, 0.61, 1.814], [6.333, 9.767, 6.614], [10.056, 8.667, 6.465], [9.896, 4.21, 1.363], [4.299, 6.533, 1.232], [0.067, 3.363, 8.472], [5.084, 9.255, 4.073], [2.694, 3.698, 5.699], [1.975, 7.097, 4.141], [1.541, 7.676, 1.111], [5.195, 4.3, 3.986], [7.138, 6.119, 1.976], [8.53, 3.42, 6.227], [0.259, 1.341, 4.619], [2.869, 1.473, 8.552], [0.629, 10.131, 9.552], [3.838, 4.387, 8.929], [7.114, 8.934, 1.253], [7.325, 6.744, 5.537]], "Zn": [[9.573, 6.885, 3.276], [0.005, 5.61, 6.065], [7.417, 4.491, 9.119], [5.366, 2.608, 7.149], [3.757, 8.781, 9.106], [8.555, 9.542, 4.009], [6.875, 1.679, 4.396]]}}, "structure_relaxed_by_dft": {"cubic_cell_side_angstrom": 10.408, "positions_angstrom": {"Al": [[9.279, 0.968, 1.59]], "O": [[8.352, 5.244, 6.072], [2.984, 2.851, 9.924], [0.595, 5.906, 4.291], [8.585, 3.198, 8.061], [8.31, 6.391, 9.227], [5.528, 5.539, 5.366], [8.322, 7.613, 1.727], [7.059, 1.765, 10.31], [6.847, 2.806, 5.994], [2.793, 6.702, 2.415], [10.394, 9.64, 7.903], [6.055, 8.474, 2.83], [9.849, 10.248, 5.369], [5.474, 10.076, 0.565], [5.404, 0.693, 3.327], [7.902, 8.382, 7.12], [1.173, 3.605, 1.68], [5.332, 5.667, 2.574], [6.536, 3.28, 3.246], [2.884, 5.626, 5.503], [0.875, 1.767, 8.816], [1.274, 9.542, 0.983], [2.602, 10.321, 9.44], [9.542, 4.314, 9.993], [1.117, 4.951, 8.798], [1.567, 2.654, 4.766], [1.932, 0.055, 4.447], [3.767, 4.953, 0.437], [8.911, 7.818, 4.923], [2.346, 0.664, 6.924], [4.367, 3.142, 5.328], [3.662, 5.912, 8.008], [3.236, 7.682, 0.173], [9.131, 2.338, 4.77], [1.267, 8.261, 5.65], [5.528, 3.997, 8.626], [4.607, 10.237, 5.803], [7.573, 9.206, 9.876], [0.683, 7.998, 9.707], [6.023, 7.163, 0.613], [8.869, 5.229, 2.394], [7.152, 0.587, 7.643], [5.601, 9.075, 8.387], [6.068, 6.612, 7.547], [8.079, 10.254, 2.235], [2.706, 1.363, 1.873], [9.725, 0.477, 0.014], [3.377, 8.304, 7.234], [7.309, 6.34, 3.835], [8.763, 2.648, 1.686], [10.245, 6.915, 7.436], [0.161, 0.876, 2.809], [0.196, 3.727, 6.666], [4.764, 1.273, 8.482], [3.599, 9.511, 2.63], [3.624, 7.976, 4.746], [5.842, 8.054, 5.582], [0.416, 6.162, 0.882], [6.947, 4.566, 0.69], [4.928, 2.426, 1.309], [0.949, 8.242, 2.954], [2.994, 3.289, 7.49], [3.56, 3.976, 3.111], [7.002, 10.211, 4.947]], "Ta": [[10.29, 6.306, 9.308], [4.32, 6.77, 6.409], [3.01, 3.267, 1.442]], "Ti": [[7.079, 7.728, 8.617], [2.755, 9.639, 5.993], [6.806, 2.917, 1.318], [6.38, 0.406, 9.284], [1.83, 10.197, 2.636], [4.514, 0.607, 1.8], [6.299, 9.761, 6.597], [10.023, 8.654, 6.468], [9.884, 4.198, 1.369], [4.296, 6.541, 1.245], [0.073, 3.348, 8.468], [5.067, 9.249, 4.058], [2.679, 3.692, 5.688], [1.96, 7.097, 4.147], [1.543, 7.668, 1.107], [5.188, 4.313, 3.986], [7.149, 6.114, 2.015], [8.524, 3.406, 6.216], [0.268, 1.336, 4.621], [2.876, 1.471, 8.533], [0.632, 10.126, 9.542], [3.813, 4.392, 8.934], [7.095, 8.918, 1.244], [7.317, 6.741, 5.563]], "Zn": [[9.588, 6.894, 3.267], [0.008, 5.587, 6.066], [7.407, 4.47, 9.119], [5.35, 2.625, 7.137], [3.76, 8.766, 9.09], [8.546, 9.534, 4.009], [6.868, 1.681, 4.385]]}}, "run_times": ["melt and quench on the learned potential PET-MAD-S 1.6 (with VASP's single points, to correct its pressure), 6 runs (97 to 102 atoms): 3,741 to 7,690 s each on 4 vCPUs (AMD EPYC, Intel Xeon).", "r²SCAN+rVV10 relaxation in VASP, 6 runs (97 to 102 atoms): 758 to 8,422 s each on 16 vCPUs (AMD EPYC, Intel Xeon).", "r²SCAN response to a field in VASP, 4 runs (99 to 102 atoms): 1,985 to 2,525 s each on 16 vCPUs (AMD EPYC).", "r²SCAN+rVV10 force constants in VASP, 4 runs (99 to 102 atoms): 1,220 to 1,555 s each on 16 vCPUs (AMD EPYC, Intel Xeon).", "r²SCAN+rVV10 elastic constants in VASP, 6 runs (97 to 102 atoms): 2,655 to 5,785 s each on 16 vCPUs (AMD EPYC).", "HSE06 levels in VASP, 4 runs (99 to 102 atoms): 315 to 459 s each on 16 vCPUs (AMD EPYC).", "r²SCAN optical spectrum in VASP, 4 runs (99 to 102 atoms): 582 to 1,500 s each on 16 vCPUs (AMD EPYC, Intel Xeon)."]}